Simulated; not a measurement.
{"formula": "Y10Ge3Sb3", "space_group": "P-62m", "property": "surface energy and work function", "of": {"face": "(1 0 -1 1)", "terminations": ["half a plane of Y, with Ge at 0.70 Å beneath it as cut", "half a plane of Y, with Sb at 0.73 Å beneath it as cut"]}, "method": {"name": "r²SCAN on a slab", "program": "dft", "known_error": "In our r²SCAN tests, work functions were 0.2 eV too low on average and up to 0.7 (37 faces of 16 crystals), and five elements' mean surface energies within 21% of measurement; compounds' are untested."}, "notes": ["The surface stress is rough: in our test on one face of a metal, it went from 0.8 to 1.9 N/m with the mesh and the thickness.", "The cut leaves half of one plane on each side, and a face that ends in a whole plane can have very different values.", "The slab's two sides differ, so its energy and stress are their means, and any pair of numbers is in the order of the terminations.", "The slab is bare and stoichiometric. A learned potential (PET-OMat) chose its cut and starting positions, from which r²SCAN relaxed it, with its middle held. A reconstruction may have been missed, and no other thickness was tried.", "The values leave out spin–orbit coupling."], "values": {"mean_surface_energy_J_per_m2": 1.2, "work_function_eV": [3.11, 3.13], "mean_tensile_surface_stress_averaged_over_directions_N_per_m": 1.1, "outer_atoms_move_out_from_slab_middle_A": [{"Y": -0.32}, {"Y": -0.32}]}, "structure": {"cell": {"a": 8.741, "c": 6.398}, "sites": [["Y", "3f", 0.2449, 0, 0], ["Y", "3g", 0.7561, 0, 0.5], ["Y", "4h", "1/3", "2/3", 0.243], ["Ge", "3f", 0.6124, 0, 0], ["Sb", "3g", 0.3929, 0, 0.5]], "relaxed_in": "r²SCAN", "starting_structure": "a calculated one from the Alexandria database", "slab": {"atoms": 48, "thickness_A": 14.7, "surface_cell": {"a": 8.74, "b": 10.83, "gamma": 66.2}}}, "ground_state": {"method": "r²SCAN", "program": "dft", "energy_above_hull_meV_per_atom": 28, "magnetic_order": "none"}, "notes_on_the_results": {"notes": ["The cut breaks 20.8 Y–Y (3.11 to 3.85 Å), 9.2 Y–Ge (2.97 to 3.44 Å) and 9.2 Y–Sb (3.00 to 3.45 Å) bonds per nm², for the two new faces together.", "Another cut of this face gives 1.16 J/m², as the mean of its two sides.", "Another cut of this face gives 1.17 J/m²."]}, "run_times": {"this_property": ["The learned potential PET-OMat, first guess at the structure, which DFT may not use (16 atoms): 8 s on 4 vCPUs (Intel Xeon).", "The learned potential PET-OMat, screening and relaxations of candidate slabs, 3 runs (at most 112 atoms): from 44 s (1 face) to 2.3 min (12 faces) on 16 vCPUs, summing to 4.0 min.", "r²SCAN relaxation in a fixed cell, 6 runs (cell with vacuum): from 29 s (32 atoms, 25 k-points, 5 steps) to 7.4 min (96 atoms, 10 k-points, 7 steps) on 16 vCPUs, summing to 19 min.", "r²SCAN single point, 10 runs: from 22 s (32 atoms, 49 k-points, cell with vacuum) to 8.8 min (48 atoms, 35 k-points, cell with vacuum) on 16 vCPUs, summing to 23 min.", "Together these used 12 vCPU-hours.", "These runs were for 6 cuts of its faces together."]}}